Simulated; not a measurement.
{"formula": "Hf2CuP", "space_group": "P2_1/m", "property": "orbital make-up of the electronic states", "method": {"name": "r²SCAN, with Löwdin's projections of the states", "program": "our DFT code", "known_error": "In our tests on 61 crystals, our DFT code and VASP agreed within 0.05 eV on a centre and 1 point on a share nine times in ten, but another choice of orbitals often changes a share by 10 to 60% of itself, and typically moves a centre by 0.1 eV, or by 0.3 for an early metal's d and 0.7 for a metal's p."}, "notes": ["Our DFT code projects the states on free atoms' orbitals, made orthogonal by Löwdin's method, and our own script averages over energy, so counts and shares are approximate.", "A shell's centre is the mean energy of the middle 80% of its filled states, over all its element's atoms, and its marks are the means around their 10% and 90% points. Its count includes its share of the bonds, so a formally empty shell has one too.", "Energies are from the Fermi level, and states are counted down to −12 eV, or −17 for Hf 5d and P 3p. A shell may have gaps between its marks, so its centre is a mean and needn't be a level. Weight in a distant band can pull a mark far out, and the centre too.", "Densities of states are of both spins, and are converged to about 5%, except beside narrow peaks and in dips. Those at the Fermi level are averaged over about 0.1 eV, so beside a steep edge they take in its tail.", "The rest of the states lies in shells that aren't named, such as most elements' outer s, or in no orbital, as between the atoms. Most metals' empty p shells aren't projected on, so their neighbours' counts and shares take in part of that weight.", "These states are calculated without spin–orbit coupling, which would split Hf 5d."], "values": {"filled_shells": {"Hf 5d": {"electrons_per_atom": 3.2, "centre_eV": -2.33, "lower_mark_eV": -6.8, "upper_mark_eV": -0.4}, "Cu 3d": {"electrons_per_atom": 9.6, "centre_eV": -3.96, "lower_mark_eV": -5.1, "upper_mark_eV": -2.7}, "P 3p": {"electrons_per_atom": 3.8, "centre_eV": -4.63, "lower_mark_eV": -6.8, "upper_mark_eV": -1.9}}, "states_at_the_fermi_level_per_eV_per_atom": 0.51, "mean_states_per_eV_per_atom_in_ranges_from_the_fermi_level": {"−1.5 to 0 eV": 0.66, "−0.3 to 0 eV": 0.56, "0 to 0.3 eV": 0.47, "0 to 1.5 eV": 0.36}, "shares_at_the_fermi_level_percent": {"Hf 5d": 79, "Cu 3d": 8, "P 3p": 4, "the rest": 9}, "states_at_the_fermi_level_per_eV_per_atom_of_its_element": {"Hf 5d": 0.8, "Cu 3d": 0.15, "P 3p": 0.073}}, "structure": {"cell": {"a": 5.211, "b": 3.591, "c": 7.47, "beta": 110.14}, "sites": [["Hf", "2e", 0.2185, 0.25, 0.4249], ["Hf", "2e", 0.724, 0.25, 0.928], ["Cu", "2e", 0.6395, 0.25, 0.2866], ["P", "2e", 0.1378, 0.25, 0.7904]], "relaxed_in": "r²SCAN", "starting_structure": "a calculated one, made by putting other elements into a structure from the Materials Project or the Crystallography Open Database and relaxing it with the learned potential PET-OMat"}, "ground_state": {"method": "r²SCAN", "program": "our DFT code", "energy_above_hull_meV_per_atom": 0, "magnetic_order": "none"}, "notes_on_the_results": {"notes": ["Within 1.5 eV of the Fermi level the density of states, per eV and atom and averaged over about 0.1 eV, is highest (0.89) at −0.85 eV. It stays above half of that from −1.38 to +0.23 eV. Within 1.5 eV of the Fermi level it is lowest (0.24) at +1.25 eV."]}, "run_times": {"this_property": ["Our DFT code, r²SCAN single point with density of states (8 atoms, 350 k-points, 2,520-point k-mesh for the density of states): 39 s on 16 vCPUs (AMD EPYC)."]}}